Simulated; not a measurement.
{"material": "amorphous Sc₂Si₂O₇ on monolayer MoS₂", "family": "amorphous insulators on monolayer channels", "design": {"channel": "MoS2", "host": "Si", "guest": "Sc", "share": 0.5, "nitrogen": 0}, "what": "one cell of amorphous Sc₂Si₂O₇", "formula": "Sc20O70Si20", "method": "Quenched from the melt with the learned potential PET-MAD, which also gave the vibrations, and relaxed with its cell in r²SCAN (our DFT code). The gap with vibrations is from one snapshot, so its difference from the gap at rest is noisy. A gap is at Γ. It passes over one filled level for every 20 anions, and up to as many empty ones that are spread over fewer than ten atoms. The optical permittivity is from r²SCAN in VASP.", "check_against_measurements": {"summary": "This method failed its check, against 20 barriers for holes by photoemission on MoS₂ and WS₂ of one or more layers. A change of insulator was 1.31 eV off (root mean square), where 0.5 was allowed and predicting no change gives 1.28. The values were 1.0 eV off, and the worst, one each of TiO₂ and ZnO, 2.5 eV. Three changes of channel on silica were 0.95 eV off, against 0.57. Six conduction edges by internal photoemission were from 0.4 eV too low to 1.4 eV too high. These figures are from before hydrogen was tethered to the anions in the melt. The channel's gap, which the barrier for electrons subtracts, is unchecked, as are the density, the permittivity and the bonds.", "properties": {}}, "caveats": ["By our own rule, a cell is partly crystallised if its cations' strongest Bragg peak is over half a perfect crystal's. Glassy ones have 0.15 to 0.4 of it, and some lie between.", "The hybrid's gaps of these glasses can miss those of real films by about 2 eV either way. Silica's is 9.9 eV against a measured 8.9 (Afanas'ev and Stesmans, 2000)."], "quench_ps": 13.8, "partly_crystallised": false, "density_g_cm3": 2.705, "optical_permittivity_zz": 2.8, "gap_ev": {"r2scan": 4.479, "hse06": 5.733, "dielectric_dependent_pbe0": 7.602, "dielectric_dependent_pbe0_with_vibrations": 7.423}, "cations": {"Sc": {"anions_around": 5.35, "median_bond_angstrom": 2.098}, "Si": {"anions_around": 4.0, "median_bond_angstrom": 1.629}}, "largest_force_left_ev_angstrom": 0.046, "structure_from_learned_potential": {"lattice_angstrom": [[11.754, 0.0, 0.0], [0.0, 11.754, 0.0], [0.0, 0.0, 11.754]], "sites_fractional": [["O", 0.7793, 0.707, 0.8462], ["Si", 0.2695, 0.0078, 0.1927], ["O", 0.3951, 0.6474, 0.8932], ["O", 0.7439, 0.5634, 0.9992], ["O", 0.7588, 0.6562, 0.2053], ["Si", 0.2184, 0.1549, 0.3897], ["Si", 0.7242, 0.5432, 0.1339], ["Si", 0.6862, 0.6824, 0.7468], ["Si", 0.8065, 0.2949, 0.5551], ["O", 0.9723, 0.548, 0.6353], ["Sc", 0.0523, 0.42, 0.5594], ["O", 0.0207, 0.0227, 0.6707], ["O", 0.8198, 0.2066, 0.6594], ["O", 0.5399, 0.8593, 0.548], ["O", 0.8053, 0.5075, 0.3873], ["O", 0.1394, 0.124, 0.4989], ["Sc", 0.7478, 0.9006, 0.2461], ["O", 0.4031, 0.4671, 0.2558], ["O", 0.7369, 0.4027, 0.5955], ["O", 0.8204, 0.8879, 0.085], ["Sc", 0.0751, 0.5666, 0.7825], ["Sc", 0.4698, 0.2975, 0.3486], ["Sc", 0.8556, 0.3578, 0.3112], ["O", 0.4033, 0.0394, 0.1777], ["O", 0.9339, 0.7122, 0.4935], ["O", 0.4011, 0.4651, 0.033], ["O", 0.6167, 0.8423, 0.3359], ["Sc", 0.7925, 0.0288, 0.9847], ["O", 0.2237, 0.9545, 0.621], ["O", 0.9264, 0.7006, 0.0143], ["Si", 0.7756, 0.1862, 0.7885], ["Sc", 0.8737, 0.651, 0.3275], ["O", 0.8004, 0.0491, 0.8141], ["O", 0.9244, 0.1144, 0.0398], ["O", 0.9479, 0.915, 0.9144], ["Si", 0.2501, 0.3963, 0.7935], ["O", 0.7648, 0.6553, 0.6303], ["Sc", 0.4932, 0.4963, 0.8617], ["O", 0.575, 0.3643, 0.9336], ["O", 0.775, 0.035, 0.3358], ["Sc", 0.9026, 0.9247, 0.7249], ["O", 0.9368, 0.537, 0.8737], ["O", 0.1976, 0.304, 0.0815], ["O", 0.8339, 0.2626, 0.8875], ["Si", 0.1183, 0.316, 0.1952], ["Sc", 0.0694, 0.0266, 0.9958], ["Sc", 0.6613, 0.51, 0.493], ["Sc", 0.5474, 0.1281, 0.1382], ["O", 0.0355, 0.6354, 0.2685], ["O", 0.6162, 0.9695, 0.1447], ["O", 0.1528, 0.4546, 0.2145], ["Si", 0.5338, 0.788, 0.4333], ["O", 0.9296, 0.3255, 0.4941], ["Sc", 0.2343, 0.4827, 0.0511], ["Si", 0.5834, 0.23, 0.9227], ["O", 0.9601, 0.7538, 0.7156], ["O", 0.5902, 0.5129, 0.1511], ["O", 0.2115, 0.6576, 0.0728], ["O", 0.622, 0.805, 0.7412], ["O", 0.2741, 0.8708, 0.1634], ["O", 0.3371, 0.2161, 0.4138], ["O", 0.2308, 0.033, 0.3214], ["O", 0.1194, 0.4923, 0.4303], ["Si", 0.9235, 0.8556, 0.4685], ["Sc", 0.2882, 0.1828, 0.976], ["O", 0.7508, 0.2396, 0.4379], ["O", 0.4561, 0.9652, 0.7365], ["O", 0.9821, 0.3137, 0.1808], ["O", 0.2447, 0.6442, 0.3051], ["O", 0.8033, 0.433, 0.1608], ["Si", 0.1086, 0.0038, 0.5667], ["O", 0.4983, 0.2981, 0.1678], ["Sc", 0.8432, 0.2727, 0.0598], ["Si", 0.848, 0.6207, 0.9299], ["O", 0.1925, 0.0796, 0.1059], ["O", 0.4669, 0.1648, 0.9696], ["Si", 0.3232, 0.7164, 0.7935], ["O", 0.6774, 0.1714, 0.0187], ["O", 0.1504, 0.414, 0.6969], ["O", 0.4064, 0.7527, 0.69], ["O", 0.8806, 0.8309, 0.3377], ["Si", 0.9055, 0.6693, 0.6241], ["O", 0.2963, 0.8319, 0.8732], ["O", 0.774, 0.2288, 0.2266], ["Sc", 0.3448, 0.7477, 0.0235], ["O", 0.1849, 0.474, 0.8941], ["Si", 0.9341, 0.835, 0.0277], ["O", 0.2008, 0.0588, 0.8913], ["O", 0.5491, 0.6499, 0.4348], ["O", 0.0484, 0.8698, 0.0989], ["O", 0.2063, 0.6635, 0.7529], ["O", 0.0479, 0.9166, 0.472], ["Si", 0.1409, 0.5539, 0.3137], ["Sc", 0.145, 0.7559, 0.1903], ["Si", 0.5055, 0.8516, 0.6817], ["Sc", 0.4842, 0.8815, 0.2214], ["O", 0.5597, 0.4025, 0.4293], ["Sc", 0.2911, 0.9741, 0.7691], ["O", 0.1477, 0.2422, 0.306], ["O", 0.4139, 0.8029, 0.3642], ["O", 0.4562, 0.7278, 0.1511], ["O", 0.842, 0.9011, 0.5664], ["O", 0.6358, 0.1955, 0.7993], ["Si", 0.4784, 0.4319, 0.1433], ["Sc", 0.4203, 0.6345, 0.2982], ["O", 0.5799, 0.1561, 0.3149], ["O", 0.2642, 0.2702, 0.842], ["Si", 0.7171, 0.1561, 0.3319], ["O", 0.6031, 0.5778, 0.7634], ["O", 0.3724, 0.4461, 0.7611]]}, "structure_after_r2scan": {"lattice_angstrom": [[11.498, 0.04, 0.213], [0.04, 11.869, -0.176], [0.213, -0.176, 11.617]], "sites_fractional": [["O", 0.7681, 0.6928, 0.8444], ["Si", 0.2694, 0.008, 0.1915], ["O", 0.3996, 0.6472, 0.8834], ["O", 0.7375, 0.5562, 0.9993], ["O", 0.7639, 0.6499, 0.2054], ["Si", 0.2138, 0.1637, 0.3926], ["Si", 0.7191, 0.5401, 0.1366], ["Si", 0.6858, 0.68, 0.7357], ["Si", 0.8079, 0.2943, 0.5617], ["O", 0.9825, 0.5448, 0.6255], ["Sc", 0.0625, 0.4096, 0.5498], ["O", 0.0288, 0.0158, 0.6777], ["O", 0.8274, 0.2016, 0.659], ["O", 0.5474, 0.8687, 0.5445], ["O", 0.8002, 0.5096, 0.3969], ["O", 0.1289, 0.1312, 0.5017], ["Sc", 0.7613, 0.9131, 0.2515], ["O", 0.3963, 0.4705, 0.2705], ["O", 0.742, 0.4029, 0.6128], ["O", 0.8151, 0.8753, 0.0822], ["Sc", 0.0783, 0.5566, 0.7761], ["Sc", 0.463, 0.3136, 0.3627], ["Sc", 0.8434, 0.3594, 0.3157], ["O", 0.4071, 0.0339, 0.1682], ["O", 0.9509, 0.7147, 0.491], ["O", 0.3976, 0.471, 0.0404], ["O", 0.6255, 0.8441, 0.3267], ["Sc", 0.7735, 0.0203, 0.997], ["O", 0.2373, 0.9638, 0.6052], ["O", 0.9274, 0.6922, 0.0012], ["Si", 0.782, 0.1811, 0.7914], ["Sc", 0.8671, 0.6496, 0.3344], ["O", 0.7992, 0.046, 0.8218], ["O", 0.9108, 0.1036, 0.0488], ["O", 0.9522, 0.9061, 0.9115], ["Si", 0.2541, 0.3855, 0.786], ["O", 0.7739, 0.6559, 0.6205], ["Sc", 0.4983, 0.4961, 0.8526], ["O", 0.5752, 0.3697, 0.9322], ["O", 0.769, 0.0415, 0.3549], ["Sc", 0.9053, 0.9206, 0.7308], ["O", 0.9311, 0.5241, 0.8623], ["O", 0.1942, 0.3031, 0.0766], ["O", 0.843, 0.2591, 0.8884], ["Si", 0.1155, 0.3181, 0.1958], ["Sc", 0.0632, 0.0201, 0.0001], ["Sc", 0.6559, 0.5129, 0.5238], ["Sc", 0.5458, 0.1391, 0.1451], ["O", 0.0349, 0.6317, 0.2736], ["O", 0.634, 0.9872, 0.1413], ["O", 0.1526, 0.4549, 0.2138], ["Si", 0.5398, 0.7943, 0.4287], ["O", 0.9294, 0.3243, 0.4883], ["Sc", 0.2274, 0.4855, 0.0469], ["Si", 0.5814, 0.2358, 0.9237], ["O", 0.9639, 0.7485, 0.7187], ["O", 0.5789, 0.5251, 0.1639], ["O", 0.2081, 0.6583, 0.0697], ["O", 0.6239, 0.8031, 0.7373], ["O", 0.2687, 0.8714, 0.1646], ["O", 0.3267, 0.232, 0.4257], ["O", 0.2368, 0.0428, 0.3235], ["O", 0.1357, 0.4952, 0.4322], ["Si", 0.9319, 0.8549, 0.4697], ["Sc", 0.282, 0.1806, 0.971], ["O", 0.7389, 0.2475, 0.4477], ["O", 0.457, 0.9652, 0.7439], ["O", 0.9769, 0.3166, 0.1833], ["O", 0.2482, 0.6501, 0.2992], ["O", 0.7869, 0.4243, 0.162], ["Si", 0.1137, 0.0078, 0.5639], ["O", 0.4987, 0.3064, 0.1752], ["Sc", 0.8391, 0.2667, 0.0619], ["Si", 0.8428, 0.6104, 0.924], ["O", 0.1895, 0.0769, 0.1075], ["O", 0.4626, 0.1735, 0.973], ["Si", 0.3244, 0.7139, 0.7866], ["O", 0.6739, 0.1801, 0.0197], ["O", 0.1579, 0.4054, 0.6875], ["O", 0.4077, 0.7575, 0.6816], ["O", 0.8862, 0.8313, 0.3391], ["Si", 0.9184, 0.6668, 0.6193], ["O", 0.2892, 0.827, 0.8699], ["O", 0.7652, 0.2248, 0.2332], ["Sc", 0.3432, 0.7491, 0.0202], ["O", 0.1856, 0.4675, 0.8874], ["Si", 0.9336, 0.8253, 0.0215], ["O", 0.1948, 0.0542, 0.8897], ["O", 0.5546, 0.6581, 0.4312], ["O", 0.0439, 0.8629, 0.0981], ["O", 0.2113, 0.6541, 0.7438], ["O", 0.0556, 0.9198, 0.4673], ["Si", 0.1468, 0.5568, 0.3148], ["Sc", 0.139, 0.7564, 0.1955], ["Si", 0.5089, 0.855, 0.6791], ["Sc", 0.4934, 0.8852, 0.2147], ["O", 0.5529, 0.4117, 0.4517], ["Sc", 0.2853, 0.9685, 0.7636], ["O", 0.1441, 0.2467, 0.3065], ["O", 0.4197, 0.8095, 0.3589], ["O", 0.4619, 0.7362, 0.141], ["O", 0.846, 0.8973, 0.572], ["O", 0.639, 0.1961, 0.7996], ["Si", 0.4711, 0.4362, 0.1514], ["Sc", 0.4309, 0.6402, 0.2921], ["O", 0.5673, 0.1618, 0.3252], ["O", 0.2642, 0.2611, 0.8321], ["Si", 0.707, 0.1596, 0.3431], ["O", 0.5982, 0.576, 0.7288], ["O", 0.3813, 0.4342, 0.7574]]}, "run_times": ["r²SCAN and HSE06 on the channel in our DFT code, 2 runs (3 to 12 atoms): 8 to 30 s each on 16 vCPUs (AMD EPYC, Intel Xeon).", "melt, quench and vibrations of the glass with PET-MAD, 6 runs (110 atoms): 1,724 to 2,504 s each on 4 vCPUs (AMD EPYC).", "r²SCAN relaxation of the glass in our DFT code, 6 runs (110 atoms): 144 to 370 s each on 16 vCPUs (AMD EPYC, Intel Xeon).", "levels of the glass in our DFT code, once with HSE06 and twice with dielectric-dependent PBE0, 6 runs (110 atoms): 204 to 1,012 s each on 16 vCPUs (AMD EPYC).", "melt and quench of the film with PET-MAD, 16 runs (133 atoms): 1,835 to 2,863 s each on 4 vCPUs (AMD EPYC).", "relaxation of the sheet on the film with PET-MAD and D3, 16 runs (169 atoms): 465 to 629 s each on 4 vCPUs (AMD EPYC).", "r²SCAN+rVV10 relaxation of the stack in our DFT code, 16 runs (169 atoms): 57 to 307 s each on 16 vCPUs (AMD EPYC, Intel Xeon)."]}